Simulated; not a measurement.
{"step": "Ni(CH2CHCH2)2* → Ni(CH2CHCH2)(CH2CHCH)* + H*", "covered_by": "Ni*, 21 in the cell, or 22.4 a nm²", "face": "NiAl(110)", "about": "Part of a network of reactions for the thermal atomic layer deposition of NiAl on itself. The slab was cut from the crystal at rev-vdW-DF2's lattice (a = 2.881 Å), and is 6.2 Å thick, with its lowest 50% of atoms held and Al and Ni outermost. In rev-vdW-DF2 it had the lowest surface energy of 8 endings of 5 low-index faces that aren't polar, each in its smallest cell, at chemical potentials midway between those of the film's equilibria with its two neighbouring solids. In rev-vdW-DF2's tests of this slab with Cl, CO and an adatom, a finer k-mesh than the energies' moved an energy of adsorption by up to 0.02 eV (1.2%), a wider cell (where the site was the same) by 0.01 eV (1.1%), and more held layers by 0.04 eV (2.9%), where the percentages are of those energies' mean size.", "method": "Plane-wave PAW DFT in our DFT code. rev-vdW-DF2 made the structures and vibrations, from starts that learned potentials proposed, and r²SCAN+rVV10, optB88-vdW and RPBE are single points on those structures. optB88-vdW is close kin to rev-vdW-DF2, so their agreement shows little. RPBE has no dispersion, so it binds large fragments too weakly, to the slab and to each other. A star marks what is adsorbed. Energies are electronic, with no zero-point energy unless they say so. PET-MAD ran with D3 dispersion. The slab is Al32Ni32, with its lowest 32 atoms held, in a cell of 0.94 nm² by 25 Å, with a dipole correction. Its k-mesh is 2×2 shifted for structures and 3×3 for energies, which are extrapolated from a Gaussian smearing of 0.2 eV. Each energy had a search for lower electronic states. rev-vdW-DF2's also tested for a magnet, and the other methods have spin only where it found one. But r²SCAN+rVV10, which favours magnets, was tried with spin on this layer in any case. In a bond or a structure the slab's atoms are marked (s) and the layer's (l), and z is from the slab's highest atom under the layer alone. Atoms count as bonded within 1.22 times the sum of their covalent radii plus 0.1 Å, and hollows of different stacking aren't told apart. Wavenumbers are with the slab held still, so by the reduced mass the stretch of a bond to one of its atoms is too low, by up to about half where that atom is much the lighter. The layer is held still too, so the stretch of a heavy atom's bond to one of its light atoms can be several times too low. The layer serves as the surface. Its atoms stay near their places in the lowest arrangement found in which all touch the slab, and none of the slab's moves by over about 1.8 Å. Each energy is taken against that layer alone. Whatever the equation names is added to the whole layer. Whether such a layer would form, or last at a process's temperature, isn't tested here. Each reactant and product is at its lowest found, in a cell of its own with the whole layer.", "the_layer_alone_in_rev-vdW-DF2": {"copies_by_their_bonds": {"Ni to 1 Al and 1 Ni": 8, "Ni to 2 Al and 1 Ni": 6, "Ni to 1 Al": 4, "Ni to 2 Al and 2 Ni": 2, "Ni to 1 Ni": 1}, "contacts_of_bonding_length_between_copies": {"Ni–Ni": 63}}, "search": "The learned potential PET-MAD began 18 scans and 40 guesses with the bonds half made, and refined the lowest. DFT tried 3 of its lowest paths, and a lower one may exist. Moves between sites are taken to be faster than the step.", "known_errors": ["Against 15 barriers of small molecules on Ru, Rh, Ir and NiAl, derived from measurements (three are those of functionals that match molecular beams, one of them RPBE), the mean absolute error was 0.41 eV (46% of the mean size) in rev-vdW-DF2, 0.50 (55%) in r²SCAN+rVV10, 0.35 (39%) in optB88-vdW and 0.16 (18%) in RPBE. On average rev-vdW-DF2 put the 7 from the gas 0.56 eV (77%) too low, the 5 splittings on the surface 0.29 eV (31%) too low and the 3 recombinations 0.28 eV (22%) too high. In rev-vdW-DF2, 29 differences between them of over 0.2 eV (0.87 on average) were 58% off, and 86% had the right sign. So rev-vdW-DF2 missed our pass mark (0.2 eV and 25%, with differences under 50% off and 85% right in sign). RPBE met it. Trends between faces are barely tested. No measured case had a halogen, a precursor or a large ligand, or was on Mo or a silicide.", "In all 26 whole reactions that were checked against tabulated enthalpies (of metal halides, carbonyls and RuO₄), all four methods put the way from the gaseous precursor to the film too far uphill, by a mean 1.6 to 1.9 eV a molecule (47% to 57% of the mean size). Their spread doesn't show this error, and how it's shared among the steps is unknown.", "That check is of clean faces. Among spectators only two values were checked, water's binding among O on Ru and CO's barrier to burning among O on Rh (with 0.44 of a layer, against the measured 0.5), and the mean absolute error was 0.18 eV (20% of the mean size) in rev-vdW-DF2, 0.33 (37%) in r²SCAN+rVV10, 0.18 (21%) in optB88-vdW and 0.27 (30%) in RPBE. These are too few for a pass.", "A lower arrangement may exist. A fragment that is no step's reactant has seldom had such a start.", "Of 161 random states and tops on covered faces, a search twice as long from another seed found one lower by over 0.1 eV for 29 (18%), by 1.12 eV at most, and only a higher one for 25. It found one for 1 of the 2 that had none.", "In 14 random cases with no spin in the narrower cells, VASP's r²SCAN+rVV10 gave the saddles' heights over their two ends within 0.008 eV of this program's on average (1.0% of their mean size), and 0.04 eV at worst."], "outcome": "The top is a saddle that was converged on DFT's forces, with a negative curvature along its mode. DFT relaxations from its two sides gave the structures before and after it. Those could stop at 0.05 eV/Å, so either may be a shelf and no true minimum.", "top_above_the_reactants_eV": {"covered": {"rev-vdW-DF2": 0.91, "r²SCAN+rVV10": 0.99, "optB88-vdW": 0.99, "RPBE": 1.32, "range": "0.41 eV, 39% of their mean size (0.08 eV without RPBE)"}, "clean": {"rev-vdW-DF2": 0.64, "r²SCAN+rVV10": 0.57, "optB88-vdW": 0.77, "RPBE": 0.75}}, "top_above_the_free_molecule_eV": {"covered": {"rev-vdW-DF2": -2.46, "r²SCAN+rVV10": -2.6, "optB88-vdW": -2.49, "RPBE": -0.87, "range": "1.73 eV, 82% of their mean size (0.14 eV without RPBE)", "signs": "agree"}, "clean": {"rev-vdW-DF2": -0.32, "r²SCAN+rVV10": -0.53, "optB88-vdW": -0.22, "RPBE": 1.31}}, "rise_of_the_top_from_the_clean_face_eV": {"rev-vdW-DF2": -2.14, "r²SCAN+rVV10": -2.07, "optB88-vdW": -2.26, "RPBE": -2.17, "range": "0.19 eV, 9% of their mean size (0.19 eV without RPBE)", "signs": "agree"}, "rates": {"about": "By transition-state theory, at kT/h over the highest in free energy of the top and the two sides, with no tunnelling, diffusion or count of equivalent paths. Where two fragments meet, a constant is per site, and is to be multiplied by both coverages. The adsorbate's atoms vibrate harmonically on a rigid slab, with imaginary modes and those under 50 cm⁻¹ raised to that, which understates the entropy of what is loosely bound. They leave out the layer's own vibrations and the entropy of its arrangements. The products apart have no energy here, so no rise to them is counted.", "°C": [200, 300, 400], "forward": {"rev-vdW-DF2_zero_point_change_to_the_top_eV": -0.1, "rev-vdW-DF2_prefactor_over_the_top_at_300_°C_per_s": "7.3e+11", "log10_rate_constant_per_s": {"rev-vdW-DF2": [3.3, 4.8, 5.9], "r²SCAN+rVV10": [2.4, 4.1, 5.2], "optB88-vdW": [2.4, 4.1, 5.2], "RPBE": [-1.1, 1.2, 2.8], "range": [4.4, 3.6, 3.1], "range_without_RPBE": [0.9, 0.7, 0.7]}}, "from_the_gas": {"about": "Of an ideal gas that is trapped at every collision, and then either leaves or takes this step, on 15 sites a nm².", "collisions_per_site_and_s_at_10_Pa": [6800.0, 6200.0, 5700.0], "log10_chance_per_collision": {"rev-vdW-DF2": [0.0, 0.0, 0.0], "r²SCAN+rVV10": [0.0, 0.0, 0.0], "optB88-vdW": [0.0, 0.0, 0.0], "RPBE": [0.0, 0.0, 0.0], "range": [0.0, 0.0, 0.0], "range_without_RPBE": [0.0, 0.0, 0.0]}}}, "in_rev-vdW-DF2": {"apart": {"Ni(CH2CHCH2)2*": "Ni to 6 Ni; C to 1 Ni (×6)", "H*": "H to 3 Ni"}, "along_the_path": {"before": {"eV_against_the_top_on_the_structures_mesh": -0.43, "parting_C10–H11_Å": 1.16, "bonded": "Ni to 6 Ni; C to 1 Ni (×3); C to 2 Ni; H to 1 Ni"}, "top": {"eV_against_the_top_on_the_structures_mesh": 0.0, "parting_C10–H11_Å": 1.78, "bonded": "Ni to 6 Ni; C to 1 Ni (×3); C to 2 Ni; H to 1 Ni"}, "after": {"eV_against_the_top_on_the_structures_mesh": -0.56, "parting_C10–H11_Å": 3.06, "bonded": "Ni to 6 Ni; C to 1 Ni (×3); C to 2 Ni; H to 3 Ni"}}, "at_the_top": {"bonds_to_the_slab_Å": {"Ni1–Ni(l)": [2.42, 2.44, 2.54, 2.55, 2.59, 2.69], "C5–Ni(l)": [2.11], "C7–Ni(l)": [2.0], "C10–Ni(l)": [1.9, 1.97], "H11–Ni(l)": [1.48], "C15–Ni(l)": [2.05]}, "own_bonds_Å": {"Ni1–C2": 2.0, "C2–C5": 1.44, "C5–C7": 1.42, "Ni1–C13": 2.1, "C10–C13": 1.44, "Ni1–C15": 2.06, "C13–C15": 1.45}, "bader_charge_e": -0.35, "bader_charges_e": {"Ni1": 0.31, "C2": -0.12, "C5": -0.08, "C7": -0.14, "C10": -0.25, "C13": -0.08, "C15": -0.23}, "work_function_eV": {"the_layer_alone": 5.3, "with_it": 4.22}, "wavenumbers_cm-1": "595i 75 84 103 124 137 161 188 236 300 315 320 366 374 406 418 477 497 574 687 706 718 806 867 874 909 932 938 953 978 994 1044 1168 1187 1203 1209 1335 1360 1361 1422 1459 1909 2576 2966 2970 3005 3011 3023 3028 3054 3091", "moment_of_the_cell_μB": {"the_layer_alone": 1.29, "with_it": 0}, "structure_Å": "Ni1 0.00 0.00 3.53; C2 -1.27 0.06 5.07; H3 -1.51 -0.99 5.30; H4 -0.66 0.55 5.84; C5 -2.35 0.85 4.56; H6 -2.23 1.94 4.58; C7 -3.61 0.33 4.18; H8 -4.46 1.02 4.12; H9 -3.87 -0.70 4.45; C10 2.20 -1.66 4.18; H11 3.90 -1.17 3.93; H12 2.39 -2.53 4.83; C13 1.54 -0.57 4.84; H14 1.11 -0.80 5.83; C15 1.62 0.83 4.49; H16 1.28 1.54 5.24; H17 2.64 1.11 4.06; Ni(l) -0.38 1.32 1.54; Ni(l) -2.48 0.26 2.53; Ni(l) -0.77 -1.02 1.45; Ni(l) 1.62 1.75 2.65; Ni(l) 0.97 -2.24 2.77; Ni(l) 1.43 -0.38 1.40; Ni(l) 3.27 -1.49 2.63"}}, "notes": ["Ni(CH2CHCH2)2* is bound differently on the clean face (Ni to 2 Al and 2 Ni; C to 1 Al (×2)), so the two faces' values are of unlike states.", "The two faces' tops are bound in unlike ways, so their difference includes a change of path."], "doubts": ["Some of these results are doubtful; see the notes after them."], "notes_on_the_results": {"doubts": ["Ni(CH2CHCH2)2* moves an atom of the slab or the layer by 1.36 Å, so it doesn't simply lie on the face as that was cut.", "Ni(CH2CHCH2)2* has a moment in r²SCAN+rVV10 that differs from rev-vdW-DF2's by over 2 μB, so that energy may include the slab's own magnetism.", "In rev-vdW-DF2 2 of 5 starts of Ni(CH2CHCH2)2* didn't stay as they were. The lowest of those became Ni(CH2CHCH2)* + CH2CHCH2*, 0.22 eV below the given state, which may be short-lived.", "H* has a moment in r²SCAN+rVV10 that differs from rev-vdW-DF2's by over 2 μB, so that energy may include the slab's own magnetism.", "The top moves an atom of the slab or the layer by 0.96 Å, so it doesn't simply lie on the face as that was cut.", "The top has a moment in r²SCAN+rVV10 that differs from rev-vdW-DF2's by over 2 μB, so that energy may include the slab's own magnetism.", "The layer alone has a moment in r²SCAN+rVV10 and RPBE that differs from rev-vdW-DF2's by over 2 μB, so that energy may include the slab's own magnetism.", "The layer alone had the program's warning on its electronic state: unconfirmed state."]}, "run_times": ["a search for a fragment's layers with the learned potential PET-MAD (86 atoms): 1,406 s on 16 vCPUs (AMD EPYC).", "anneals by molecular dynamics, and relaxations with a learned potential, and not DFT (85 atoms): 86 s on one shared H100.", "relaxations with a learned potential, and not DFT (85 atoms): 1 s on one shared H100.", "rev-vdW-DF2 relaxation of a slab in our DFT code, 5 runs (85 atoms): 142 to 310 s each on 16 vCPUs (AMD EPYC).", "rev-vdW-DF2 single point on a slab in our DFT code, with a search for lower electronic states, 4 runs (85 to 102 atoms): 182 to 844 s each on 16 vCPUs (AMD EPYC, Intel Xeon).", "a search for a fragment's poses with the learned potential PET-MAD (102 atoms): 2,459 s on 16 vCPUs (Intel Xeon).", "a search for a step's saddles with the learned potential PET-MAD (102 atoms): 1,414 s on 16 vCPUs (Intel Xeon).", "rev-vdW-DF2 search for a saddle and its ends in our DFT code, with the learned potential PET-MAD choosing the steps (102 atoms): 803 s on 16 vCPUs (AMD EPYC).", "r²SCAN+rVV10 single point on a slab in our DFT code, with a search for lower electronic states, 2 runs (85 to 102 atoms): 123 to 1,963 s each on 16 vCPUs (AMD EPYC, Intel Xeon).", "optB88-vdW single point on a slab in our DFT code, with a search for lower electronic states, 2 runs (85 to 102 atoms): 114 to 643 s each on 16 vCPUs (AMD EPYC, Intel Xeon).", "RPBE single point on a slab in our DFT code, with a search for lower electronic states, 2 runs (85 to 102 atoms): 122 to 316 s each on 16 vCPUs (AMD EPYC, Intel Xeon).", "r²SCAN+rVV10 single point on a slab in our DFT code, with a search for lower electronic states (102 atoms): 712 s on 32 vCPUs (Intel Xeon).", "rev-vdW-DF2 force constants of an adsorbate by finite differences in our DFT code, 3 runs (102 atoms): 391 to 895 s each on 16 vCPUs (AMD EPYC, Intel Xeon)."]}